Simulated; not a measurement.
{"formula": "Li3DyEr2S6", "space_group": "C2/m", "property": "refractive index and optical absorption", "method": {"name": "r²SCAN by independent particles, moved to HSE06's gap, without excitons, local fields, phonons or spin–orbit coupling", "program": "our DFT code", "known_error": "We have no test with 4f electrons held in the core, and in our tests on 54 other crystals with direct gaps over 1.2 eV, it missed the refractive index measured below the gap by 3% on average."}, "notes": ["The 4f electrons of Dy and Er are held in the core, so every transition from or to them is missing, and the real crystal can absorb light below these onsets.", "The onsets share the error of HSE06's gap. In our tests on six semiconductors with 4f electrons in the core, HSE06's gap was narrower than the measured one, mostly an edge of absorption, by 0.35 eV on average and by up to 0.6.", "Coordinates of k are in the reciprocal axes of the conventional cell.", "The remaining notes are on the crystal's structure and ground state.", "Dy and Er are calculated as trivalent, with their 4f electrons held in the core, so those moments and levels are left out. Their PAW files are pslibrary's, regenerated with an added f projector that was set by agreement with VASP.", "The gap in r²SCAN is usually too narrow, but the 4f levels that are left out, above all Pr's and Tb's, can really lie inside a wide gap, and make the real one narrower still."], "values": {"refractive_index_at_long_wavelengths": 2.32, "electronic_permittivity": 5.39, "refractive_index_at_589_nm": 2.43, "refractive_index_at_589_nm_by_polarisation": {"perpendicular to the ab plane": 2.36, "along b": 2.47, "along a": 2.47}, "birefringence_at_long_wavelengths": 0.096, "birefringence_at_589_nm": 0.117, "abbe_number": 16, "onset_of_direct_absorption_at_1_per_μm_eV": 3.94, "onset_above_band_gap_eV": 1.05, "onset_of_direct_absorption_at_10_per_μm_eV": 4.0, "direct_absorption_at_589_nm_per_μm": 0, "efficiency_of_an_ideal_solar_cell_0.5_μm_thick_by_direct_absorption_percent": 0.0}, "structure": {"cell": {"a": 6.716, "b": 11.633, "c": 6.555, "beta": 109.97}, "sites": [["Li", "2a", 0, 0, 0], ["Li", "4g", 0, 0.3323, 0], ["Dy", "2d", 0, 0.5, 0.5], ["Er", "4h", 0, 0.1666, 0.5], ["S", "4i", 0.2471, 0, 0.7486], ["S", "8j", 0.2494, 0.1679, 0.2518]], "relaxed_in": "r²SCAN", "starting_structure": "a calculated one from the Alexandria database"}, "ground_state": {"method": "r²SCAN", "program": "our DFT code", "energy_above_hull_meV_per_atom": 0, "magnetic_order_without_4f_moments": "none"}, "notes_on_the_results": {"notes": ["Every transition is moved up by 0.54 eV, which makes the least direct gap 3.42 eV, as in HSE06. The band gap in HSE06 is 2.89 eV, and without phonons nothing is absorbed between the two.", "The transition across r²SCAN's least direct gap, at a point near k = (0, 0.78, 0), is forbidden or nearly so: its Kane energy 2|p|²/m is under 0.01 eV. The first transition at that point whose mean Kane energy is 1 eV or more lies 0.63 eV higher.", "Direct absorption that is under 1 per μm, but can still matter in a thick piece, begins at the least direct gap of 3.42 eV.", "The polarisations' onsets lie close together: their spread, from where one reaches 1 per μm to where all do, is 0.02 eV.", "Up to 10 eV, the mean ε₂, smoothed by 0.1 eV, has peaks of 9.8 at 4.7 eV and 9.9 at 7.1 eV.", "Sunlight (AM1.5G) offers 2.5 mA/cm² above the band gap of 2.89 eV, of which a film 500 nm thick on a mirror, with no reflection at its front, absorbs 0.0 by direct transitions. With only the radiative loss of a perfect absorber with that gap, a film's efficiency would be 0.0%. With so indirect a gap a real film also absorbs with a phonon's help, as silicon does, and could be far more efficient."]}, "run_times": {"this_property": ["Our DFT code, HSE06 single point with band energies (12 atoms, 36 k-points, bands at 3 k-points): 39 s on 16 vCPUs (AMD EPYC).", "Our DFT code, r²SCAN single point with independent-particle optics (12 atoms, 80 k-points, 101 bands, k·p interpolation between the k-points): 1.7 min on 4 vCPUs (Intel Xeon).", "Our DFT code, r²SCAN single point with independent-particle optics (12 atoms, 80 k-points, 1 k-point for the optics, 38 empty bands): 23 s on 4 vCPUs (Intel Xeon).", "Together these used 19 vCPU-minutes."]}}